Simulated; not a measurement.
{"formula": "C21H14N2O3", "space_group": "P-1", "property": "orbital make-up of the electronic states", "method": {"name": "r²SCAN+rVV10, with Löwdin's projections of the states", "program": "our DFT code", "known_error": "In our tests on 61 crystals, our DFT code and VASP agreed within 0.05 eV on a centre and 1 point on a share nine times in ten, but another choice of orbitals often changes a share by 10 to 60% of itself, and typically moves a centre by 0.1 eV, or by 0.3 for an early metal's d and 0.7 for a metal's p."}, "notes": ["Our DFT code projects the states on free atoms' orbitals, made orthogonal by Löwdin's method, and our own script averages over energy, so counts and shares are approximate.", "A shell's centre is the mean energy of the middle 80% of its filled states, over all its element's atoms, and its marks are the means around their 10% and 90% points. Its count includes its share of the bonds, so a formally empty shell has one too.", "Energies are from the valence-band top, and states are counted down to −12 eV. A shell may have gaps between its marks, so its centre is a mean and needn't be a level. Weight in a distant band can pull a mark far out, and the centre too.", "The shares of the highest filled and the lowest empty state are means over any states that are degenerate with them. Those within 0.3 eV can differ, since a flatter band nearby can outweigh that state.", "The rest of the states lies in shells that aren't named, such as most elements' outer s, or in no orbital, as between the atoms."], "caution": "Some of these results are doubtful; see the notes after them.", "structure": {"cell": {"a": 5.274, "b": 9.61, "c": 14.906, "alpha": 95.46, "beta": 92.72, "gamma": 90.72}, "sites": [["C", "2i", 0.0453, 0.2292, 0.0264], ["C", "2i", 0.0189, 0.2017, 0.6409], ["C", "2i", 0.0535, 0.3211, 0.8819], ["C", "2i", 0.0959, 0.555, 0.3234], ["C", "2i", 0.0895, 0.483, 0.615], ["C", "2i", 0.1242, 0.694, 0.3091], ["C", "2i", 0.1552, 0.3164, 0.9692], ["C", "2i", 0.1428, 0.6248, 0.5982], ["C", "2i", 0.162, 0.7592, 0.1479], ["C", "2i", 0.1875, 0.3034, 0.3033], ["C", "2i", 0.1692, 0.8517, 0.0033], ["C", "2i", 0.2103, 0.0076, 0.5891], ["C", "2i", 0.2387, 0.4394, 0.281], ["C", "2i", 0.2349, 0.3811, 0.5711], ["C", "2i", 0.2787, 0.7572, 0.2404], ["C", "2i", 0.2739, 0.8451, 0.0896], ["C", "2i", 0.3233, 0.1883, 0.2698], ["C", "2i", 0.3314, 0.1271, 0.5427], ["C", "2i", 0.4361, 0.4542, 0.2225], ["C", "2i", 0.4242, 0.6588, 0.8103], ["C", "2i", 0.5208, 0.2079, 0.2142], ["H", "2i", 0.1276, 0.2236, 0.094], ["H", "2i", 0.1394, 0.387, 0.8363], ["H", "2i", 0.1352, 0.9236, 0.5405], ["H", "2i", 0.2702, 0.0864, 0.2898], ["H", "2i", 0.3217, 0.3793, 0.9927], ["H", "2i", 0.2528, 0.9207, 0.959], ["H", "2i", 0.2947, 0.1178, 0.4696], ["H", "2i", 0.2703, 0.6429, 0.8541], ["H", "2i", 0.3492, 0.9599, 0.6328], ["H", "2i", 0.3819, 0.4054, 0.5264], ["H", "2i", 0.4417, 0.9058, 0.1141], ["H", "2i", 0.3655, 0.8806, 0.8086], ["H", "2i", 0.4861, 0.5569, 0.2044], ["H", "2i", 0.4657, 0.8587, 0.4418], ["O", "2i", -0.0042, 0.7266, 0.6392], ["O", "2i", 0.3035, 0.6641, 0.5499], ["O", "2i", 0.485, 0.8126, 0.2613], ["N", "2i", 0.0089, 0.0683, 0.644], ["N", "2i", 0.1976, 0.2486, 0.5831]], "relaxed_in": "r²SCAN+rVV10", "starting_structure": "a measured one from the Crystallography Open Database"}, "values": {"filled_shells": {"C 2p": {"electrons_per_atom": 2.6, "centre_eV": -5.74, "lower_mark_eV": -10.0, "upper_mark_eV": -2.0}, "H 1s": {"electrons_per_atom": 0.7, "centre_eV": -6.46, "lower_mark_eV": -10.4, "upper_mark_eV": -3.8}, "O 2p": {"electrons_per_atom": 4.3, "centre_eV": -4.64, "lower_mark_eV": -8.1, "upper_mark_eV": -1.6}, "N 2p": {"electrons_per_atom": 3.2, "centre_eV": -4.53, "lower_mark_eV": -9.6, "upper_mark_eV": -0.6}}, "shares_within_0.3_eV_of_the_valence_band_top_percent": {"C 2p": 42, "N 2p": 42, "H 1s": 7, "O 2p": 7, "the rest": 2}, "shares_within_0.3_eV_of_the_conduction_band_bottom_percent": {"C 2p": 76, "O 2p": 13, "N 2p": 5, "H 1s": 1, "the rest": 5}, "shares_of_the_highest_filled_state_percent": {"C 2p": 45, "N 2p": 40, "O 2p": 7, "H 1s": 6, "the rest": 2}, "shares_of_the_lowest_empty_state_percent": {"C 2p": 74, "O 2p": 10, "N 2p": 9, "H 1s": 2, "the rest": 5}}, "ground_state": {"method": "r²SCAN+rVV10", "program": "our DFT code", "energy_above_hull_meV_per_atom": 235, "magnetic_order": "none"}, "notes_on_the_results": {"notes": ["What a shell has below the lowest energy that is counted, as in the 2s bands of N, O and F, is left out, so its count can be short. That limit may run through a band here, so the marks and centres of H 1s may depend on it.", "The remaining notes are on the crystal's structure and ground state.", "Its volume ends 8% smaller than in the measured structure from which it began. The calculation leaves out thermal and zero-point expansion.", "In our tests on crystals of molecules, so narrow a gap in r²SCAN+rVV10 was typically 25 to 40% narrower than HSE06's, which may itself be too narrow."]}, "run_times": {"this_property": ["Our DFT code, r²SCAN+rVV10 single point with density of states (80 atoms, 45 k-points, 264-point k-mesh for the density of states): 4.6 min on 16 vCPUs (Intel Xeon)."]}}